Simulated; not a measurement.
{"formula": "ScFe2Pd8", "space_group": "C2/m", "property": "magnetocrystalline anisotropy and orbital moments", "method": {"name": "r²SCAN with spin–orbit coupling, in the projected form, by second variation, summed by tetrahedra", "program": "dft", "known_error": "On 20 ferromagnetic metals in our tests, given their measured structures and orders, it had the measured easy direction for 16 and the anisotropy constant within a factor of two for 10, but another order can reverse its sign. r²SCAN has no unique form for spins that can tilt. On 60 random magnets with small cells, in the DFT code but with smearing, older PAW data and coarser k-meshes, the spin–orbit part in its multicollinear form, which we trust less, differed from the projected form's by a median of 21%, and had the other sign for 6. In the projected form, second variation came within 10% of self-consistent runs for 56 of the 58 of those that had both."}, "notes": ["The anisotropy field is 2K/M, the magnetic hardness is √(K/μ₀M²), and the bound on the energy product is for a coercivity as large as that field.", "The anisotropy is for 0 K, and includes the dipolar energy. We haven't tested the orbital moments against measurements.", "An element's sites are numbered as they come in the structure.", "The remaining notes are on the crystal's structure and ground state.", "r²SCAN puts the magnetic metals Cr, Fe and Co too low in energy beside many of their compounds, so one that has been made can seem unstable, most of all where that element is among its competing phases.", "r²SCAN can give a metal moments that are too large, or that the real one lacks, and can choose the wrong order."], "values": {"anisotropy_constant_MJ_per_m3": 0.37, "anisotropy_energy_meV_per_magnetic_atom": 0.19, "easy_axis": "b", "hard_axis": "[1 0 −0.36]", "direction_is_clear_of_the_k_point_error": true, "anisotropy_field_T": 1.7, "magnetic_hardness_parameter": 1.22, "bound_on_the_energy_product_kJ_per_m3": 62, "spin_magnetisation_T": 0.56, "orbital_moments_μB": {"spins along b": {"Fe": 0.057, "Pd1": 0.026, "Pd2": 0.018, "Pd3": 0.017, "Pd4": 0.014}, "spins along [0.19 0 1]": {"Fe": 0.059, "Pd1": 0.03, "Pd2": 0.018, "Pd3": 0.016, "Pd4": 0.011}}}, "structure": {"cell": {"a": 13.834, "b": 3.978, "c": 6.22, "beta": 106.9}, "sites": [["Sc", "2a", 0, 0, 0], ["Fe", "4i", 0.2762, 0, 0.3488], ["Pd", "4i", 0.1022, 0, 0.4642], ["Pd", "4i", 0.182, 0, 0.921], ["Pd", "4i", 0.3548, 0, 0.7974], ["Pd", "4i", 0.4553, 0, 0.2736]], "relaxed_in": "r²SCAN", "starting_structure": "a calculated one from the Alexandria database"}, "ground_state": {"method": "r²SCAN", "program": "dft", "energy_above_hull_meV_per_atom": 39, "magnetic_order": "ferromagnetic"}, "notes_on_the_results": {"notes": ["Spin–orbit coupling is added to the collinear state by second variation. In r²SCAN the spin moments within atomic spheres are Sc −0.08, Fe 3.47, Pd1 0.22, Pd2 0.18, Pd3 0.17, Pd4 0.11 μB.", "The easiest direction is b. Spins along [0.19 0 1] cost 0.188 meV per magnetic atom more, and along [1 0 −0.36], the hardest, 0.323. The barrier between the first two is K = 0.367 MJ/m³, to within about 0.021 from the k-points and how they are summed.", "In meV per magnetic atom, the energy along [0.19 0 1] less that along b is made of +0.146 from spin–orbit coupling in second variation with smearing, +0.015 from removing the smearing and +0.027 from the dipolar fields between the atoms (without a sample's shape). Half the change in each element's spin–orbit energy is Sc +0.001, Fe +0.058, Pd +0.080. That splits what two elements cause together equally between them, and would add up to the first part if second order were exact.", "Orbital moments are means over a site's atoms, projected on orthogonalised (Löwdin) atomic orbitals, in second variation, and positive where parallel to the atom's spin.", "The dipolar part is summed over the spin density of the run without spin–orbit coupling. It leaves out each atom's field on itself, taking an atom to be all the points that lie nearest to it.", "In its projected form, r²SCAN sees the spin density only along the direction that is being tested, so a tilt of the spins away from that direction has no exchange field.", "The finest k-mesh has 2,160 points. The directions' energies are summed on it by tetrahedra, which have no smearing but converge more slowly with the k-mesh. The density, the spin and orbital moments and the elements' shares have a Gaussian smearing of 0.1 eV. The PAW data and the cutoff, of 561 eV, are the defaults of the DFT code."]}, "run_times": {"this_property": ["r²SCAN single point (11 atoms, 270 k-points, spin-polarised): 27 s on 8 vCPUs (Intel Xeon).", "NumPy and SciPy, dipolar sum over the spin density: 4 s on 8 vCPUs (Intel Xeon).", "r²SCAN single point with force-theorem magnetic anisotropy, continued from the converged state (11 atoms, 270 k-points, 2,160-point k-mesh for the non-self-consistent bands, spin-polarised): 5.1 min on 8 vCPUs (Intel Xeon).", "Together these used 45 vCPU-minutes."]}}